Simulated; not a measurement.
{"property": "binding of a point defect to a dislocation", "host": "AlN", "host_structure": "wurtzite", "dislocation": "threading edge (a-type) dislocation", "burgers_vector": "1/3⟨11-20⟩, 3.11 Å long", "line": "[0001]", "glide_plane": "{1-100}", "form": "4 ring (rings as seen along the line)", "defect": "As in place of N", "series": ["Substitutes for N, and its vacancy, at the threading edge (a-type) dislocation (4 ring) in AlN, by defect", "As in place of N at the dislocations of AlN, by dislocation"], "definition": "The defect's energy in the perfect crystal less that at its best place found at the core, each over the same cell without it, so that a positive value means attraction. The defect is defined by the atoms added and removed, and may take any shape. The main value has the Fermi level at the middle of each method's own gap, and on each side the charge that HSE06 makes stable there, among those found. The cores' own bands keep their filling.", "cell": "A periodic cell of 680 atoms, 10.0 Å long along the line, has two straight dislocations of opposite sign. Each lies 18 Å from the nearest other, and the cell was strained to cancel its mean stress, except along the line. One dislocation takes the defect.", "method": "Plane-wave PAW DFT in our DFT code, at 0 K, with no vibrations or spin–orbit coupling. Every run has a cutoff of 330 eV (the middle of its fade, and below the program's default for many elements) and Gaussian smearing of 0.01 eV. r²SCAN relaxed the structures, at its own lattice. The values in HSE06 and a dielectric-dependent r²SCAN hybrid (23.6% exact exchange, which is 1/ε∞ in r²SCAN) are single points on those. Each supercell's energy follows our DFT code's search for lower electronic states, magnetic ones included. The reference is a perfect supercell of 672 atoms with the same length along the line. Forces are under 0.02 eV/Å, at the k-point (¼, ¼, ¼). Charged cells have Kumagai and Oba's correction, with r²SCAN's static permittivity (a mean of 8.2), and the two cells are aligned by the potential at the atoms farthest from the cores. A charge counts only where our own test finds its carriers bound to the defect, and not spread through the cell or along a core. A carrier that only a hybrid's own relaxation would trap is missed.", "search": "At the core the learned potential PET-MAD made 62 relaxations, from unlike sites and from random leaps. At each charge of the main search another learned potential relaxed 42 starts. DFT relaxed 15 structures: the lowest of those and some sites picked for their strain or bonding, and at other charges its own lowest. The perfect crystal was searched likewise, with 11 in DFT, some from forms that were found in another supercell. At the charge +2 in the perfect crystal, r²SCAN's lowest state is a triplet, but the energy in HSE06 is that of another structure (1 N + 4 Al at 2.11–2.50 Å), which in r²SCAN has no net spin and lies 0.16 eV higher.", "known_errors": "This kind of calculation missed its small check against measurements. In Si, r²SCAN binds neutral O 44% and neutral B 90% more strongly than measured, and neutral Au 53% more weakly, though measurements average over sites. A weaker check of sites, mostly against images of nitride alloys, passed with 9 of 10: in eight cases in GaN, AlN and diamond (four from one experiment) r²SCAN puts the solute on the observed side of the core, as its size alone would, and in GaN it picks the dislocation that gathers more Al, but not the one that gathers more Mg. Binding energies in other hosts, and the charge levels, are unchecked. In 15 repeats, a cell with 1.8 times the atoms changed r²SCAN's binding by 0.025 eV (3%) on average, and by up to 0.08 eV (20%) for a charged dopant in GaAs. In 5, a longer line changed it by 0.016 eV (1%) on average. In 29 random cases, two searches from different seeds, one twice as wide and neither with exchanges of atoms, gave main values within 0.05 eV in 25. For a vacancy and an interstitial in SiC they differed by 0.6 and 0.7 eV (19 and 66%). In 6 cases the energy at some charge differed by over 0.1 eV, so the other charges and the levels are less sure. On 67 bindings in 14 semiconductors, r²SCAN in VASP differed by 0.024 eV (2%) on average, and at most by 0.18 eV (43%), for Cu in InP. That leaves out five in which VASP ended in another spin state, and those in which it gave no value. In 58 tests of r²SCAN, PBEsol and RPBE on small cells, these settings gave forces within 0.5% of those at 600 eV with the default cores.", "doubts": ["Some of these results are doubtful; see the notes after them."], "charge": {"at_the_core": 0, "in_the_perfect_crystal": 0}, "binding_energy_eV": {"r²SCAN": 4.56, "HSE06": 4.5, "dielectric-dependent r²SCAN hybrid": 4.59}, "agreement": "All find attraction. They span 0.09 eV, or 2% of their mean size.", "by_charge": {"+3": {"r²SCAN at the core": "not calculated", "r²SCAN in the perfect crystal": "1 N + 1 Al at 2.00–2.29 Å, 1.0 μB, and metastable, as freeing carriers to a band gains 0.41 eV"}, "+2": {"r²SCAN at the core": "1 N at 1.97 Å, 0.0 μB", "r²SCAN in the perfect crystal": "4 Al at 2.30–2.47 Å, 2.0 μB", "binding_eV": {"r²SCAN": 6.49, "HSE06": 6.6}}, "+1": {"r²SCAN at the core": "1 N at 1.96 Å, 1.0 μB", "r²SCAN in the perfect crystal": "4 Al at 2.27–2.45 Å, 1.0 μB", "binding_eV": {"r²SCAN": 4.83}}, "0": {"r²SCAN at the core": "5 Al at 2.42–2.57 Å, 0.0 μB", "r²SCAN in the perfect crystal": "4 Al at 2.23–2.27 Å, 0.0 μB", "binding_eV": {"r²SCAN": 4.56, "HSE06": 4.5}}, "−1": {"r²SCAN at the core": "5 Al at 2.43–2.55 Å, 1.0 μB", "r²SCAN in the perfect crystal": "not calculated"}}, "charge_levels": {"about": "Transitions between the charges that count, in eV above the perfect crystal's valence edge, so with no shallow, hydrogen-like ones. HSE06 has only the charges that r²SCAN makes stable, or nearly so, in or near its gap, at the core or in the crystal. The core's are given only within the window in which the clean core stays neutral, as judged by the clean array's bands and by opening a bond to trap two carriers, with like trials of one. Here it's narrowed by a deeper trap, which separate runs found by relaxing a guest's charged form without the guest.", "r²SCAN": {"crystal's_gap": 4.91, "in_the_perfect_crystal": {"+2/+1": 0.06, "+1/0": 0.73}, "window": [0.56, 3.09], "at_the_core": {"+2/0": 1.36, "0/−1": 3.04}, "binding_eV_with_the_Fermi_level_at_the_window's_ends": [5.99, 4.61]}, "HSE06": {"crystal's_gap": 5.59, "in_the_perfect_crystal": {"+3/+2": 0.22, "+2/+1": 0.63, "+1/0": 1.2}, "window": [0.63, 3.72], "at_the_core": {"+2/0": 1.97, "0/−1": 3.67}, "binding_eV_with_the_Fermi_level_at_the_window's_ends": [6.6, 4.54]}}, "by_place": {"about": "r²SCAN's binding at each unlike place that it relaxed, with the charge 0 there and in the perfect crystal.", "columns": ["x from the core's middle (Å)", "y", "the clean site's volume (% over the crystal's)", "nearest atoms", "binding (eV)"], "rows": [[-0.1, 0.5, 16.3, "5 Al at 2.42–2.57 Å", 4.56], [1.5, 1.1, 9.7, "4 Al + 1 N at 2.36–2.77 Å", 3.73], [-1.6, 1.2, 10.7, "4 Al + 1 N at 2.36–2.77 Å", 3.71], [1.5, 0.6, 9.7, "1 N at 1.97 Å", 3.13], [11.7, -1.6, -0.8, "4 Al at 2.22–2.27 Å", -0.22, "between the dislocations"], [0.8, -2.0, -9.5, "1 N + 4 Al at 2.20–2.60 Å", -0.93]]}, "structures_in_r²SCAN": {"about": "Of the main states. Atoms are given in Å from the guest, with z along the line, and at the core y normal to {1-100}. The crystal's nearest neighbours are 1.89 Å apart. A Löwdin charge depends on its basis, and suits only a comparison of the two places.", "clean_core": {"period_ang": 4.98, "in_4.98_ang_of_line": {"rings_of_3_4_5_or_7_atoms": {"4": 2}, "atoms_without_their_four_usual_neighbours": {"Al bonded to 5 N": 1, "N bonded to 5 Al": 1}}, "shortest_and_longest_bonds_ang": {"Al–N": [1.82, 2.23]}, "least_and_greatest_bond_angle_deg": [71, 149]}, "at_the_core": {"ang_from_the_core's_middle": 0.5, "side": "away from the extra half-plane (stretched)", "clean_site's_Voronoi_volume_percent_over_the_crystal's": 16.3, "clean_site's_neighbours": {"Al": 5}, "electron's_potential_energy_at_the_clean_site_over_the_far_atoms'_eV": -0.99, "nearest_atoms": "5 Al at 2.42–2.57 Å", "ang_off_its_site": 0.26, "host_atoms_that_moved_over_0.3_bonds": 0, "Lowdin_charge_e": -0.41, "moment_added_to_the_cell_muB": 0.0, "atoms": ["As 0.00 0.00 0.00", "Al 0.37 -0.42 -2.36", "Al 2.09 0.99 0.74", "Al -1.22 -1.99 0.75", "Al -2.13 1.07 0.75", "Al 1.37 -2.07 0.68", "N 0.05 -3.11 0.00", "Al 0.48 -0.45 3.11", "N 1.78 2.73 0.08", "N 1.94 0.84 -2.50", "N -1.16 -1.81 -2.55", "N -1.80 2.81 0.07", "N -1.16 -1.83 2.60", "N 1.96 0.84 2.63"]}, "in_the_perfect_crystal": {"nearest_atoms": "4 Al at 2.23–2.27 Å", "ang_off_its_site": 0.04, "host_atoms_that_moved_over_0.3_bonds": 0, "Lowdin_charge_e": -0.5, "moment_added_to_the_cell_muB": 0.0, "relaxation_volume_from_the_cell's_pressure_ang3": 17.6, "atoms": ["As 0.00 0.00 0.00", "Al 1.82 1.05 0.74", "Al -1.82 1.05 0.74", "Al 0.00 -2.11 0.74", "Al 0.00 0.00 -2.27", "Al 0.00 0.00 3.04", "N 1.61 0.93 -2.57", "N 0.00 -1.86 -2.57", "N -1.61 0.93 -2.57", "N 3.21 0.02 0.04", "N 1.59 -2.79 0.04", "N -3.21 0.02 0.04", "N -1.62 2.77 0.04", "N 1.62 2.77 0.04", "N -1.59 -2.79 0.04", "N 0.00 -1.87 2.61", "N -1.62 0.94 2.61", "N 1.62 0.94 2.61"]}}, "notes_on_the_results": {"doubts": ["With the guest replaced by N again, the dislocation relaxed up to 0.46 eV below the clean cell in r²SCAN. In every method such a fall is taken off the binding of each state whose core has changed in that way, which for the main one is 0.23 eV in r²SCAN, 0.29 eV in HSE06 and 0.58 eV in the dielectric-dependent r²SCAN hybrid. A state that is only about halfway there is unsure by the whole fall, and a level includes any difference between its two charges' falls.", "Atoms over two bonds from the defect moved by up to 0.6 Å, so the core has shifted or been rebuilt, and the value holds for one defect in each 10 Å of line."]}, "run_times": ["r²SCAN relaxation of the host alone in the dipole's cell, with a search for lower electronic states, in our DFT code (680 atoms): 462 s on 16 vCPUs (AMD EPYC).", "a search of a defect's sites and shapes, with the learned potential PET-MAD, 2 runs (672 to 680 atoms): 262 to 1,075 s each on 16 vCPUs (AMD EPYC).", "r²SCAN relaxation of the defect in the dipole's cell, with a search for lower electronic states, in our DFT code, 15 runs (680 atoms): 25 to 161 s each on one H100.", "relaxations with a learned potential, and not DFT, 10 runs (672 to 680 atoms): 4 to 26 s each on one shared H100.", "r²SCAN relaxation of the host after the guest has left, in the dipole's cell, with a search for lower electronic states, in our DFT code, 8 runs (680 atoms): 25 to 40 s each on one H100.", "HSE06 single point of the defect in the dipole's cell, with a search for lower electronic states, in our DFT code, 3 runs (680 atoms): 47 s each on one H100.", "HSE06 single point of the host alone in the dipole's cell, with a search for lower electronic states, in our DFT code (680 atoms): 38 s on one H200.", "HSE06 single point of the host after the guest has left, in the dipole's cell, with a search for lower electronic states, in our DFT code (680 atoms): 41 s on one H100.", "r²SCAN relaxation of carriers that the clean core traps, in the dipole's cell, with a search for lower electronic states, in our DFT code, 4 runs (680 atoms): 784 to 5,592 s each on 16 vCPUs (AMD EPYC, Intel Xeon).", "r²SCAN relaxation of the host after the guest has left, in the dipole's cell, with a search for lower electronic states, in our DFT code (680 atoms): 2,333 s on 16 vCPUs (Intel Xeon).", "HSE06 single point of carriers that the clean core traps, in the dipole's cell, with a search for lower electronic states, in our DFT code (680 atoms): 1,411 s on 32 vCPUs (Intel Xeon).", "HSE06 single point of the host after the guest has left, in the dipole's cell, with a search for lower electronic states, in our DFT code (680 atoms): 1,830 s on 32 vCPUs (Intel Xeon).", "dielectric-dependent r²SCAN hybrid single point of the defect in the dipole's cell, with a search for lower electronic states, in our DFT code (680 atoms): 60 s on one H100.", "dielectric-dependent r²SCAN hybrid single point of the host alone in the dipole's cell, with a search for lower electronic states, in our DFT code (680 atoms): 60 s on one H200.", "dielectric-dependent r²SCAN hybrid single point of the host after the guest has left, in the dipole's cell, with a search for lower electronic states, in our DFT code (680 atoms): 54 s on one H100.", "r²SCAN relaxation of the host alone in the perfect supercell, with a search for lower electronic states, in our DFT code (672 atoms): 371 s on 16 vCPUs (AMD EPYC).", "r²SCAN relaxation of the defect in the perfect supercell, with a search for lower electronic states, in our DFT code, 11 runs (672 atoms): 23 to 414 s each on one H100.", "HSE06 single point of the defect in the perfect supercell, with a search for lower electronic states, in our DFT code, 5 runs (672 atoms): 46 to 131 s each on one H100.", "HSE06 single point of the host alone in the perfect supercell, with a search for lower electronic states, in our DFT code (672 atoms): 45 s on one H200.", "dielectric-dependent r²SCAN hybrid single point of the defect in the perfect supercell, with a search for lower electronic states, in our DFT code (672 atoms): 59 s on one H100.", "dielectric-dependent r²SCAN hybrid single point of the host alone in the perfect supercell, with a search for lower electronic states, in our DFT code (672 atoms): 54 s on one H200."]}